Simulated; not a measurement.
{"formula": "Fr3Bi2Cl9", "space_group": "P-3m1", "property": "orbital make-up of the electronic states", "method": {"name": "r²SCAN+rVV10, with Löwdin's projections of the states", "program": "our DFT code", "known_error": "In our tests on 61 crystals, our DFT code and VASP agreed within 0.05 eV on a centre and 1 point on a share nine times in ten, but another choice of orbitals often changes a share by 10 to 60% of itself, and typically moves a centre by 0.1 eV, or by 0.3 for an early metal's d and 0.7 for a metal's p."}, "notes": ["Our DFT code projects the states on free atoms' orbitals, made orthogonal by Löwdin's method, and our own script averages over energy, so counts and shares are approximate.", "A shell's centre is the mean energy of the middle 80% of its filled states, over all its element's atoms, and its marks are the means around their 10% and 90% points. Its count includes its share of the bonds, so a formally empty shell has one too.", "Energies are from the valence-band top, and states are counted down to −17 eV. A shell may have gaps between its marks, so its centre is a mean and needn't be a level. Weight in a distant band can pull a mark far out, and the centre too.", "The shares of the highest filled and the lowest empty state are means over any states that are degenerate with them. Those within 0.3 eV can differ, since a flatter band nearby can outweigh that state.", "The rest of the states lies in shells that aren't named, such as most elements' outer s, or in no orbital, as between the atoms. Most metals' empty p shells aren't projected on, so their neighbours' counts and shares take in part of that weight.", "These states are calculated without spin–orbit coupling, which would split Bi 6p.", "The remaining notes are on the crystal's structure and ground state.", "Nearly all the compounds of Fr from which the hull is built are copies of like elements' compounds, so a missing competing phase is likelier than usual.", "Without spin–orbit coupling, the gap in r²SCAN+rVV10 of a compound of Pb, Bi or Po can be far wider than the real one, as it is in PbTe and Bi₂Te₃.", "With spin–orbit coupling a gap in r²SCAN+rVV10 is usually too narrow, so it needn't be nearer the real one than the gap without."], "structure": {"cell": {"a": 7.61, "c": 9.426}, "sites": [["Fr", "1a", 0, 0, 0], ["Fr", "2d", "1/3", "2/3", 0.3376], ["Bi", "2d", "1/3", "2/3", 0.8102], ["Cl", "3e", 0.5, 0, 0], ["Cl", "6i", 0.1677, 0.8323, 0.663]], "relaxed_in": "r²SCAN+rVV10", "starting_structure": "a guess, made by putting other elements into another crystal's structure, with its cell estimated from like compounds, by learned potentials and a fit to DFT's volumes"}, "values": {"filled_shells": {"Bi 6s": {"electrons_per_atom": 2.0, "centre_eV": -9.1, "lower_mark_eV": -13.8, "upper_mark_eV": -1.3}, "Bi 6p": {"electrons_per_atom": 1.9, "centre_eV": null, "lower_mark_eV": null, "upper_mark_eV": -2.5}, "Cl 3p": {"electrons_per_atom": 5.5, "centre_eV": -1.89, "lower_mark_eV": -3.6, "upper_mark_eV": -1.1}}, "shares_within_0.3_eV_of_the_valence_band_top_percent": {"Cl 3p": 79, "Bi 6s": 18, "Bi 6p": 1, "the rest": 1}, "shares_within_0.3_eV_of_the_conduction_band_bottom_percent": {"Bi 6p": 67, "Cl 3p": 21, "Bi 6s": 1, "the rest": 11}, "shares_of_the_highest_filled_state_percent": {"Cl 3p": 79, "Bi 6s": 20, "the rest": 1}, "shares_of_the_lowest_empty_state_percent": {"Bi 6p": 67, "Cl 3p": 19, "Bi 6s": 1, "the rest": 13}}, "ground_state": {"method": "r²SCAN+rVV10", "program": "our DFT code", "energy_above_hull_meV_per_atom": 0, "magnetic_order": "none"}, "notes_on_the_results": {"notes": ["Part of Bi 6p lies far down, among the s bands, which pull its lower mark down to −14.3 eV, and can pull its centre too, which comes out at −5.02 eV, so neither is given as a value."]}, "run_times": {"this_property": ["Our DFT code, r²SCAN+rVV10 single point with density of states (14 atoms, 48 k-points, 486-point k-mesh for the density of states): 38 s on 16 vCPUs (Intel Xeon)."]}}